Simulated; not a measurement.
{"formula": "Tl3VSe4", "space_group": "I-43m", "property": "point defect", "of": {"defect": "Ce on Tl's site"}, "method": {"name": "r²SCAN+rVV10 supercell at one k-point, searched from several starting structures in PBEsol, corrected for its size, and set against HSE06's band edges", "program": "VASP 6.6.1, with our DFT code for the band edges and the permittivity, and pydefect 0.10.1 for the correction", "known_error": "Levels of a 4f shell weren't checked against measurement, but in r²SCAN Eu's lay 1.1 and 2.9 eV nearer the valence band, in two crystals, than an empirical model of spectra puts them; formation energies were 0.5 eV off for Schottky and Frenkel pairs, nearly all in halides, and a like calculation of neutral oxygen vacancies was 0.8 eV off."}, "notes": ["Charges from +3 to −3 were calculated, in a supercell of 48 atoms whose images lie 10.9 Å apart. There, at one mean-value k-point, away from Γ, VASP relaxed 36 defect structures with PBEsol, and then, with r²SCAN+rVV10, the best at each charge that the defect held. A relaxation stops, often at its first step in the second functional, once it is predicted to gain under 4 meV more in the first or 8 meV in the second, and that gain is counted. One that runs out of steps may have up to 50 meV left. The size correction (after Kumagai and Oba) uses a static permittivity of 21.", "The remaining notes are on the crystal's structure and ground state.", "The gap in r²SCAN+rVV10 is typically 20 to 30% too narrow, by our tests."], "caution": "Some of these results are doubtful; see the notes after them.", "structure": {"cell": {"a": 7.729}, "sites": [["Tl", "6b", 0, 0.5, 0.5], ["V", "2a", 0, 0, 0], ["Se", "8c", 0.1703, 0.1703, 0.1703]], "relaxed_in": "r²SCAN+rVV10", "starting_structure": "a calculated one from the Materials Project"}, "values": {"host_band_gap_eV": 2.3, "stable_charges": [3, 2, 1, 0, -1], "transition_levels": [{"charges": "+3/+2", "above_valence_band_eV": 0.15, "below_conduction_band_eV": 2.15}, {"charges": "+2/+1", "above_valence_band_eV": 1.13, "below_conduction_band_eV": 1.17}, {"charges": "+1/0", "above_valence_band_eV": 1.53, "below_conduction_band_eV": 0.77}, {"charges": "0/-1", "above_valence_band_eV": 1.63, "below_conduction_band_eV": 0.68}], "formation_energy_with_fermi_level_at_valence_band_top_eV": {"+3": -1.09, "+2": -0.94, "+1": 0.19, "0": 1.73, "-1": 3.35, "-2": 5.9}, "formation_energy_with_fermi_level_in_mid_gap_eV": 1.34, "growth_for_these_energies": {"favours_the_defect": "most", "chemical_potentials_from_elements_at_0_K_eV": {"Ce": -4.82, "Tl": -0.36}, "in_equilibrium_with": ["solid V₃Se₄ from the Materials Project", "solid Tl₄CeSe₄ from Alexandria", "solid TlCeSe₂ (structure by analogy)"]}, "unpaired_electrons": {"+3": 0, "+2": 1, "+1": 2, "0": 3, "-1": 4}, "capture_of_a_carrier": {"charge_before": 2, "captures": "electron", "zero_phonon_line_eV": 1.17, "relaxation_energy_eV": 0.2, "mean_phonon_energy_meV": null, "huang_rhys_factor": null, "classical_barrier_to_nonradiative_capture_eV": null, "emission_peak_if_radiative_eV": 0.97, "emission_width_at_300_K_eV": 0.24}}, "ground_state": {"method": "r²SCAN+rVV10", "program": "our DFT code", "energy_above_hull_meV_per_atom": 0, "magnetic_order": "none"}, "notes_on_the_results": {"notes": ["Aligned by the mean electrostatic potential, HSE06's valence-band top lies 0.17 eV below r²SCAN+rVV10's, and its conduction-band bottom 0.37 eV above r²SCAN+rVV10's, whose gap is 1.76 eV with the supercell's settings. These values leave out spin–orbit coupling, which narrows the ground state's gap by 0.02 eV. Unless it is said below, a deep level stays put while those edges move, so its depth changes by that edge's shift.", "At a charge of +3, it has 6 Se at 2.93 to 2.98 Å, where Tl had 8 Se at 3.16 to 3.84 Å (of which 2 Se are now 4.26 to 4.30 Å away), and lies 0.7 Å off the site, and one Tl atom has moved 0.8 Å away from the defect's site. At a charge of +2, with one unpaired electron and 91% of the atoms' spin on one Ce, it has 6 Se at 3.02 to 3.14 Å, where Tl had 8 Se at 3.16 to 3.84 Å (of which 2 Se are now 4.12 to 4.21 Å away), and lies 0.6 Å off the site. At a charge of +1, with two unpaired electrons and 82% of the atoms' spin on one Ce and two V, it has 6 Se at 2.99 to 3.22 Å, where Tl had 8 Se at 3.16 to 3.84 Å (of which 2 Se are now 4.11 to 4.20 Å away), and lies 0.5 Å off the site. At a charge of 0, with three unpaired electrons and 82% of the atoms' spin on one Ce and two V, it has 6 Se at 2.97 to 3.19 Å, where Tl had 8 Se at 3.16 to 3.84 Å (of which 2 Se are now 4.25 to 4.31 Å away), and lies 0.7 Å off the site. At a charge of −1, with four unpaired electrons and 78% of the atoms' spin on two V and one Ce, it has 6 Se at 2.93 to 3.21 Å, where Tl had 8 Se at 3.16 to 3.84 Å (of which 2 Se are now 4.29 to 4.41 Å away), and lies 0.7 Å off the site.", "At a charge of +2 the defect can capture an electron from the conduction-band bottom, which frees 1.17 eV. The atoms then move, by 3.1 amu^½ Å in mass-weighted distance, and give 0.20 eV to phonons, so the emission peaks at 0.97 eV. Of that relaxation, 0.12 eV is the correction for the cell's size, mostly for the ions' polarisation beyond it. The motion and its forces are only those within the cell. They relax too little within the cell for the phonons' energy to be told from noise, but by a classical estimate the band is 0.24 eV wide at half its height at 300 K. As it came, that energy is 21 meV, for a Huang–Rhys factor of 9.5, which is only for information. The two states' parabolas cross 1.2 eV up, which is the classical barrier to capture without light. Any error in HSE06's gap passes into these energies. This isn't the light of a transition within Ce's own d or f shells, which wasn't calculated. With so little relaxation the barrier can't be told from noise either. In our tests in GaN, this method's emission peaks were 0.15 to 0.9 eV too low.", "At a charge of −1, −2 and −3 at least one starting structure didn't settle, or rearranged the whole cell, and is left out. Where Ce has a partly filled d or f shell, its levels are less sure, since r²SCAN misplaces such a shell. Spin–orbit coupling is left out, though it is strong in the f shell of Ce. That near the valence-band top, and at so high a charge, (+3/+2) may not lie in the gap at all, given the error of the correction for the cell's size.", "These further numbers aren't settled. A state at a charge of −3 isn't counted, since a carrier is too loosely held for this method to be trusted on its energy. If it is counted, then by r²SCAN+rVV10's own states, at +3, +2, +1, 0, −1, −2 and −3, (−1/−3) lies 0.12 eV below the conduction-band bottom. A carrier in a wide orbital is counted from its band edge there, and moves with it from r²SCAN to HSE06. The energy of so spread an electron depends on the cell. At its one k-point, the perfect crystal's lowest empty level lies 0.05 eV above the conduction-band bottom.", "With the Fermi level less than 0.47 eV above the valence-band top its energy is below zero, so it would form until it had pushed the Fermi level back.", "At a charge of −2, where it isn't stable, the last carriers may be the band's own, which only so small a cell holds near the defect. The level (+3/+2) lies inside r²SCAN's own valence band, and would leave the gap if it moved with that edge to HSE06's. The charge 0 is stable by only 0.05 eV, which is within this method's error, so it may not be stable at all. Each charge's spin was chosen at a k-point that splits degenerate levels, and in PBEsol unless another came close there, so a higher one may be the true one. Only the nearest neighbours are listed, so longer bonds may be left out."]}, "run_times": {"this_property": ["Our DFT code, r²SCAN single point, 2 runs (8 atoms): 6 s (4×4×4 k-mesh) and 10 s (6×6×6 k-mesh) on 4 vCPUs (AMD EPYC).", "Our DFT code, r²SCAN single point with band energies, 2 runs (8 atoms, 4×4×4 k-mesh): 10 s (bands at 19 k-points) and 11 s (bands at 7 k-points) on 4 vCPUs (AMD EPYC).", "Our DFT code, HSE06 single point (8 atoms, 4×4×4 k-mesh): 25 s on 16 vCPUs (Intel Xeon).", "Our DFT code, r²SCAN single point with band energies (8 atoms, 5×5×5 k-mesh, bands at 4 k-points): 14 s on 4 vCPUs (Intel Xeon).", "Our DFT code, r²SCAN DFPT Γ-point phonons, permittivity and Born charges with their ground state (8 atoms, 4×4×4 k-mesh, further k-points of its own for the field's response): 1.7 min on 4 vCPUs (Intel Xeon).", "pydefect, finite-size charge corrections, 40 runs: 1 to 3 s each on 4 vCPUs, summing to 80 s.", "Its runs, timed or not, include those on the perfect crystal, and any on an element, but not those behind its hull of competing phases."]}}